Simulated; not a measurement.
{"material": "amorphous Hf₅₀Si₂₉La₂₁ oxide", "nominal_atomic_percent": {"Hf": 17.27, "La": 7.25, "O": 65.46, "Si": 10.02}, "how_its_cells_were_made": "The learned potential PET-MAD-S 1.6 cooled 6 melts of about 100 atoms (starting temperature 4100 to 4500 K) at 89 to 99 K/ps, with its pressure corrected to DFT's, to 45% of their starting temperature, and then to 300 K in a few ps. VASP, in r²SCAN+rVV10 without spin, then relaxed each glass's atoms and volume at 0 K. Springs kept the hot anions from pairing. So fast a quench leaves more disorder than a real glass has, and the composition may really crystallise or unmix.", "cell": "Number 3 of 6. One cell's values scatter about the glass's.", "atoms_in_the_cell": {"Hf": 17, "La": 8, "O": 66, "Si": 10}, "structure": {"method": "A learned potential's quench, last relaxed in r²SCAN+rVV10 by our DFT code.", "cubic_cell_side_angstrom": 11.054, "positions_angstrom": {"Hf": [[1.46, 7.51, 9.62], [8.91, 1.73, 4.04], [6.74, 10.21, 5.94], [8.34, 2.21, 0.03], [0.27, 7.7, 6.48], [9.56, 9.59, 3.44], [4.62, 2.26, 7.51], [5.12, 6.76, 9.91], [4.04, 5.15, 2.3], [5.1, 1.92, 4.04], [1.54, 0.27, 3.52], [7.32, 4.67, 4.1], [2.28, 10.53, 7.73], [7.02, 4.95, 0.65], [6.56, 10.66, 9.69], [10.38, 4.1, 5.89], [8.39, 7.5, 5.88]], "La": [[3.15, 5.81, 6.86], [8.02, 2.04, 7.41], [1.34, 3.03, 8.67], [9.76, 10.01, 8.66], [4.4, 1.99, 0.44], [6.14, 7.87, 3.17], [1.72, 7.34, 3.23], [9.41, 5.86, 9.01]], "O": [[10.28, 1.89, 5.85], [0.87, 6.38, 7.92], [9.96, 10.36, 6.4], [2.64, 4.82, 3.92], [3.38, 3.78, 8.06], [0.45, 9.4, 2.6], [2.62, 9.44, 3.9], [5.84, 5.14, 5.46], [7.41, 10.65, 7.86], [0.91, 8.95, 8.06], [10.5, 10.14, 0.28], [10.35, 8.26, 4.73], [6.11, 5.37, 2.53], [8.53, 4.75, 2.17], [1.95, 7.28, 5.53], [8.86, 1.24, 9.49], [3.55, 0.55, 4.25], [9.48, 2.34, 1.71], [6.25, 3.63, 7.56], [1.35, 0.04, 5.7], [5.47, 0.76, 2.4], [5.3, 9.7, 4.52], [3.2, 6.79, 9.11], [6.43, 9.44, 1.66], [3.08, 1.19, 8.3], [4.92, 5.27, 0.26], [7.93, 9.18, 4.58], [10.15, 7.82, 10.29], [10.5, 0.37, 3.74], [9.49, 7.91, 7.56], [6.98, 2.66, 3.62], [0.78, 5.56, 10.26], [4.01, 6.95, 3.14], [2.35, 5.66, 1.31], [6.73, 8.31, 6.55], [5.78, 1.42, 8.99], [4.29, 3.13, 2.58], [8.63, 4.12, 10.56], [4.25, 8.05, 0.23], [7.1, 0.59, 0.42], [8.15, 9.45, 10.4], [9.07, 8.48, 1.78], [1.38, 3.82, 5.98], [10.21, 6.02, 5.88], [7.98, 0.71, 5.4], [8.12, 0.14, 2.78], [7.93, 6.53, 4.19], [7.11, 6.4, 10.33], [1.49, 8.48, 0.45], [10.18, 3.58, 3.78], [0.09, 4.48, 1.46], [5.57, 1.14, 6.04], [3.79, 2.96, 5.4], [7.83, 5.79, 7.13], [10.18, 3.78, 7.86], [3.62, 9.89, 6.44], [2.81, 9.53, 9.47], [1.77, 0.09, 1.42], [4.66, 10.8, 10.84], [6.49, 3.05, 0.41], [5.43, 8.97, 9.32], [8.4, 3.58, 5.5], [1.68, 2.26, 3.78], [2.05, 3.33, 10.99], [5.33, 6.04, 7.95], [0.47, 0.72, 7.92]], "Si": [[0.88, 9.83, 1.07], [9.37, 8.85, 0.25], [10.99, 0.52, 6.33], [3.77, 10.09, 4.82], [4.16, 9.35, 10.36], [9.9, 3.85, 2.21], [1.36, 4.71, 0.46], [2.35, 3.41, 4.68], [6.76, 10.96, 1.89], [6.34, 5.18, 7.03]]}}, "density": {"method": "The volume that VASP's r²SCAN+rVV10 gave after the learned potential's quench.", "known_error": "It was 4% from the measured density (root mean square) in 45 oxide glasses and dense films.", "g_per_cm3": 6.74}, "thermal_conductivity": {"method": "Calculated by the harmonic theory of Allen and Feldman, in r²SCAN+rVV10 without spin, by our plane-wave PAW DFT code. That relaxed the cell's atoms again at its volume, to 0.003 eV/Å, and found its force constants by perturbation theory, at 500 eV and Γ. They were interpolated to 4×4×4 wavevectors, with the long-ranged forces of the Born charges. A mode's diffusivity sums its couplings to the others by the heat flux, and we gave that sum's delta function a Gaussian's standard deviation of 1.2 meV, which is four spacings of the lower half of the modes. The modes have Bose–Einstein statistics, and the structure is frozen at every temperature. Anharmonicity, the long free paths of sound waves, any electrons' heat and a film's interfaces are left out.", "known_error": "It usually reads low, and it failed its check on films. For about 55 bulk oxide glasses at room temperature, it gave a median 0.8 of the measured value, and 0.65 to 1.1 for eight in ten. About a quarter of those were measured as diffusivities, which we multiplied by our own heat capacities. For 19 oxide and nitride films the median was 0.8 too, but that range was 0.5 to 1.6, and it predicted the changes between one laboratory's films no better than assuming none. In–Zn and In–Ga–Zn oxides read 0.45 to 0.75, and no oxide of Hf or Zr could be checked. Other temperatures are nearly unchecked, and the cold values can be much lower still, as Si₃N₄'s was at 100 K.", "at_300_k_w_per_m_k": 0.639, "along_x_y_and_z_at_300_k_w_per_m_k": [0.689, 0.64, 0.587], "by_temperature_w_per_m_k": {"100 K": 0.333, "150 K": 0.448, "200 K": 0.533, "250 K": 0.594, "300 K": 0.639, "400 K": 0.696, "500 K": 0.729, "600 K": 0.75}}, "dielectric_response": {"method": "Perturbation theory in r²SCAN+rVV10 by our DFT code, on a shifted 2×2×2 mesh, with the ions' part from the harmonic modes at Γ. One soft mode can dominate that part in a cell.", "known_error": "These weren't themselves checked against measurements. In 356 oxide cells both constants were a median 2% above those of a method in VASP, whose static constant erred by about 25% against measured oxides. That one was 1.6 to 1.8 times too high for five of nine films with much La or Zr, and only 0.4 to 0.6 of the four highest measured constants, those of Nb₂O₅, SrTa₂O₆, LaLuO₃ and a bismuth borate.", "electronic_dielectric_constant": 3.69, "static_dielectric_constant": 16.6, "mean_born_charges_e": {"Hf": 4.78, "La": 4.14, "O": -2.25, "Si": 3.41}}, "run_times": ["r²SCAN+rVV10 relaxation, perturbation theory with a field and Allen–Feldman sums in our DFT code (101 atoms): 722 s on 16 vCPUs (AMD EPYC)."]}